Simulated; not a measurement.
{"formula": "KGdBeS3", "space_group": "Cmcm", "property": "refractive index and optical absorption", "method": {"name": "r²SCAN by independent particles, moved to HSE06's gap, without excitons, local fields, phonons or spin–orbit coupling", "program": "dft", "known_error": "We have no test on magnets, and in our tests on 54 other crystals with direct gaps over 1.2 eV, it missed the refractive index measured below the gap by 3% on average."}, "notes": ["In a magnet one shift for all transitions is crude, and those within an ion's own shell, which colour many such crystals, are missing. r²SCAN misplaces the f levels of Gd, so the transitions from or to them are unreliable.", "The onsets share the error of HSE06's gap. In our tests on 150 semiconductors to which it gave 1 to 4 eV, HSE06 missed the measured gap by 0.3 eV on average, and was up to about 1 eV too narrow in ionic ones.", "The remaining notes are on the crystal's structure and ground state.", "The gap in r²SCAN is typically 20 to 30% too narrow, by our tests.", "r²SCAN can choose the wrong magnetic order, or give one to a crystal that really has none."], "structure": {"cell": {"a": 3.91, "b": 13.952, "c": 10.56}, "sites": [["K", "4c", 0, 0.2588, 0.25], ["Gd", "4a", 0, 0, 0], ["Be", "4c", 0, 0.5417, 0.25], ["S", "4c", 0, 0.9464, 0.25], ["S", "8f", 0, 0.3785, 0.5843]], "relaxed_in": "r²SCAN", "starting_structure": "a calculated one from the Open Quantum Materials Database"}, "values": {"refractive_index_at_long_wavelengths": 2.13, "electronic_permittivity": 4.53, "refractive_index_at_589_nm": 2.22, "refractive_index_at_589_nm_by_polarisation": {"along a": 2.27, "along b": 2.12, "along c": 2.26}, "birefringence_at_long_wavelengths": 0.123, "birefringence_at_589_nm": 0.15, "abbe_number": 18, "onset_of_direct_absorption_at_1_per_μm_eV": 3.68, "onset_above_band_gap_eV": 0.13, "onset_of_direct_absorption_at_10_per_μm_eV": 3.97, "direct_absorption_at_589_nm_per_μm": 0, "efficiency_of_an_ideal_solar_cell_0.5_μm_thick_by_direct_absorption_percent": 0.6}, "ground_state": {"method": "r²SCAN", "program": "dft", "energy_above_hull_meV_per_atom": 69, "magnetic_order": "antiferromagnetic"}, "notes_on_the_results": {"notes": ["Every transition is moved up by 0.54 eV, which makes the least direct gap 3.64 eV, as in HSE06. The band gap in HSE06 is 3.54 eV, and without phonons nothing is absorbed between the two.", "The transition across r²SCAN's least direct gap is weak: its Kane energy 2|p|²/m is 0.94 eV, as a mean over polarisations (2.2 along a, 0.00 along b and 0.67 along c). That is summed over the 3 transitions within about 0.03 eV of the lowest. The first transition at that point whose mean Kane energy is 1 eV or more lies 0.64 eV higher.", "Some polarisation reaches 1 per μm at 3.64 eV, and at 3.93 eV all of them do, a spread of 0.28 eV. By axis, it is first reached at 3.64 eV along a, 3.93 eV along b and 3.73 eV along c.", "Up to 11 eV, the mean ε₂, smoothed by 0.1 eV, has peaks of 4.8 at 5.3 eV, 5.5 at 6.0 eV, 7.7 at 7.3 eV and 7.1 at 8.5 eV."]}, "run_times": {"this_property": ["HSE06 single point with band energies (24 atoms, 12 k-points, bands at 8 k-points, spin-polarised): 40 s on 16 vCPUs (Intel Xeon).", "r²SCAN single point with independent-particle optics (24 atoms, 72 k-points, 248 bands, k·p interpolation between the k-points, spin-polarised): 3.7 min on 16 vCPUs (Intel Xeon).", "r²SCAN single point with independent-particle optics (24 atoms, 72 k-points, 1 k-point for the optics, 95 empty bands, spin-polarised): 78 s on 16 vCPUs (Intel Xeon).", "Together these used 90 vCPU-minutes."]}}